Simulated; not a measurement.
{"formula": "Cs4Rb2BiAs", "space_group": "P-6m2", "property": "orbital make-up of the electronic states", "method": {"name": "r²SCAN+rVV10, with Löwdin's projections of the states", "program": "our DFT code", "known_error": "In our tests on 61 crystals, our DFT code and VASP agreed within 0.05 eV on a centre and 1 point on a share nine times in ten, but another choice of orbitals often changes a share by 10 to 60% of itself, and typically moves a centre by 0.1 eV, or by 0.3 for an early metal's d and 0.7 for a metal's p."}, "notes": ["Our DFT code projects the states on free atoms' orbitals, made orthogonal by Löwdin's method, and our own script averages over energy, so counts and shares are approximate.", "A shell's centre is the mean energy of the middle 80% of its filled states, over all its element's atoms, and its marks are the means around their 10% and 90% points. Its count includes its share of the bonds, so a formally empty shell has one too.", "Energies are from the valence-band top, and states are counted down to −17 eV. A shell may have gaps between its marks, so its centre is a mean and needn't be a level. Weight in a distant band can pull a mark far out, and the centre too.", "The shares of the highest filled and the lowest empty state are means over any states that are degenerate with them. Those within 0.3 eV can differ, since a flatter band nearby can outweigh that state.", "The empty d shell of Cs isn't projected on, so the other atoms' shares take in part of that weight.", "These states are calculated without spin–orbit coupling, which would split Bi 6p, Cs 5p and Rb 4p, and could mix or swap the make-up of the band edges.", "The remaining notes are on the crystal's structure and ground state.", "Without spin–orbit coupling, the gap in r²SCAN+rVV10 of a compound of Pb, Bi or Po can be far wider than the real one, as it is in PbTe and Bi₂Te₃.", "With spin–orbit coupling a gap in r²SCAN+rVV10 is usually too narrow, so it needn't be nearer the real one than the gap without."], "caution": "Some of these results are doubtful; see the notes after them.", "structure": {"cell": {"a": 6.274, "c": 11.605}, "sites": [["Cs", "2g", 0, 0, 0.3391], ["Cs", "2h", "1/3", "2/3", 0.1742], ["Rb", "1e", "2/3", "1/3", 0], ["Rb", "1f", "2/3", "1/3", 0.5], ["Bi", "1a", 0, 0, 0], ["As", "1d", "1/3", "2/3", 0.5]], "relaxed_in": "r²SCAN+rVV10", "starting_structure": "a calculated one from the Open Quantum Materials Database"}, "values": {"filled_shells": {"Cs 5p": {"electrons_per_atom": 6.0, "centre_eV": -10.06, "lower_mark_eV": -10.5, "upper_mark_eV": -9.6}, "Rb 4p": {"electrons_per_atom": 6.0, "centre_eV": -12.39, "lower_mark_eV": -12.6, "upper_mark_eV": -12.3}, "Bi 6s": {"electrons_per_atom": 1.8, "centre_eV": -8.96, "lower_mark_eV": -9.9, "upper_mark_eV": -8.9}, "Bi 6p": {"electrons_per_atom": 4.7, "centre_eV": -0.47, "lower_mark_eV": -0.9, "upper_mark_eV": -0.1}, "As 4s": {"electrons_per_atom": 1.8, "centre_eV": -8.4, "lower_mark_eV": -8.9, "upper_mark_eV": -8.4}, "As 4p": {"electrons_per_atom": 4.7, "centre_eV": -0.37, "lower_mark_eV": -0.8, "upper_mark_eV": -0.1}}, "shares_within_0.3_eV_of_the_valence_band_top_percent": {"As 4p": 54, "Bi 6p": 34, "the rest": 12}, "shares_within_0.3_eV_of_the_conduction_band_bottom_percent": {"As 4p": 7, "Bi 6p": 7, "Bi 6s": 6, "As 4s": 6, "the rest": 75}, "shares_of_the_highest_filled_state_percent": {"Bi 6p": 50, "As 4p": 44, "the rest": 6}, "shares_of_the_lowest_empty_state_percent": {"Bi 6s": 7, "As 4s": 7, "the rest": 85}}, "ground_state": {"method": "r²SCAN+rVV10", "program": "our DFT code", "energy_above_hull_meV_per_atom": 20, "magnetic_order": "none"}, "notes_on_the_results": {"notes": ["The highest energy at which Cs 5p holds most of the states is −9.54 eV, and the next band begins 0.45 eV above that. The highest energy at which Rb 4p holds most of the states is −12.24 eV, and the next band begins 1.55 eV above that.", "The rest of the states lies in shells that aren't named, such as most elements' outer s, or in no orbital, as between the atoms. At the conduction-band bottom it is so large that the named shells are a poor description. Most metals' empty p shells aren't projected on, so their neighbours' counts and shares take in part of that weight.", "The remaining notes are on the crystal's structure and ground state.", "Spin–orbit coupling takes the ground state's density of states at the Fermi level from 0.00 to 0.15 per eV per atom."]}, "run_times": {"this_property": ["Our DFT code, r²SCAN+rVV10 single point with density of states (8 atoms, 108 k-points, 500-point k-mesh for the density of states): 12 s on 16 vCPUs (AMD EPYC)."]}}